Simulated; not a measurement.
{"formula": "V2Pt9Al", "space_group": "P4/mmm", "property": "altermagnetism and spin splitting", "method": {"name": "r²SCAN", "program": "dft", "known_error": "Its classing of a given order agreed with a second analysis for all 137 antiferromagnets in our tests, so it is as sure as the calculated order and structure."}, "notes": ["The values leave out spin–orbit coupling.", "The remaining notes are on the crystal's structure and ground state.", "r²SCAN can give a metal moments that are too large, or that the real one lacks, and can choose the wrong order."], "values": {"is_altermagnet": false, "largest_spin_moment_within_a_sphere_μB": 1.42}, "structure": {"cell": {"a": 3.886, "c": 11.737}, "sites": [["V", "2g", 0, 0, 0.3303], ["Pt", "1c", 0.5, 0.5, 0], ["Pt", "2e", 0, 0.5, 0.5], ["Pt", "2h", 0.5, 0.5, 0.3337], ["Pt", "4i", 0, 0.5, 0.1683], ["Al", "1a", 0, 0, 0]], "relaxed_in": "r²SCAN", "starting_structure": "a calculated one from the Alexandria database"}, "ground_state": {"method": "r²SCAN", "program": "dft", "energy_above_hull_meV_per_atom": 3, "magnetic_order": "antiferromagnetic"}, "notes_on_the_results": {"notes": ["In the calculated order, spins are parallel out to 3.89 Å, and opposed in all of the V–V pairs at 3.98 Å and in none at 5.50 Å. The real crystal's pattern can be another.", "It isn't an altermagnet, since a translation takes one spin's atoms to the other's, which makes the two spins' bands the same at every k-point. None of the orders that were searched is one."]}}